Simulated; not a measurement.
{"property": "capture of carriers at a defect's level", "host": "wurtzite GaN", "formula": "GaN", "space_group": "P6_3mc", "defect": "In on a site of Ga next to Li on a site of Ga", "symbol": "In_Ga–Li_Ga", "level": "(+1/0)", "series": ["Capture at the levels of In_Ga–Li_Ga in wurtzite GaN", "Capture at the (+1/0) level of In_Ga in wurtzite GaN, alone and with a neighbouring defect", "Capture at the (+1/0) level of Li_Ga in wurtzite GaN, alone and with a neighbouring defect"], "method": "Every value is calculated by DFT, and not measured, in our plane-wave PAW DFT code. Each is under its method's name: the screened hybrid HSE06; DD-r²SCAN, which is r²SCAN with a share of 1/ε∞ = 0.184 of unscreened exact exchange; the middle-range hybrid HISS; or plain r²SCAN, whose gap is too narrow. The cell has 156 sites, on r²SCAN's lattice, with one mean-value k-point and smooth cutoffs centred on 480 eV (HSE06 and HISS) and 510 eV (DD-r²SCAN and r²SCAN). Each charge's start came from a search of many sites, shapes and spins in r²SCAN and HSE06, on an earlier build. HSE06 relaxed those starts. To find two states that a downhill path joins, one charge's structure is then given the other charge and relaxed. Each method relaxed both states at those spins, and followed each along the line through the minima, with closed shells kept unpolarised. Lower electronic states were searched for at both minima's structures, and not at the other points. The points take a looser SCF tolerance than the default, which moved a test's energy by under 0.2 meV. Where the carrier leaves its orbital on the defect, the difference of the two curves is extended as a straight line. Levels have Kumagai and Oba's correction (Phys. Rev. B 89, 195205), and count from that method's own band edges. The ions beyond the cell are added, as a second vibration that a point charge displaces, to the relaxation energies, Huang–Rhys factors, light, barriers and cross-sections. Cross-sections follow Alkauskas, Yan and Van de Walle (Phys. Rev. B 90, 075202), on each method's anharmonic curves. All take HSE06's electron–phonon coupling with the bands within 26 meV of the edge, uncorrected for the cell's charge, and a point charge's Sommerfeld factor at HSE06's harmonic mean mass. That analysis is by our own code. There is no spin–orbit coupling, dispersion term, vibrational entropy or narrowing of the gap by vibrations.", "lab_check": {"result": "This kind missed most of the marks that were set before it was compared with measurements. Only its levels passed. The figures are HSE06's, mostly for Si, Ge and GaN, and no gate oxide or silicon nitride was checked.", "levels": "Passed in HSE06 and DD-r²SCAN, and missed in the other two. 55 of 57 were found, and missed by 0.13 eV on average (10% of the gap), and by up to 0.67. DD-r²SCAN's missed by 0.13, HISS's by 0.18 and r²SCAN's by 0.28. Differences within a host missed by 0.14 eV, which is 90% of their mean size, though those over 0.2 eV had the right sign in 93% of pairs. The only three in oxides (Ga₂O₃ and ZnO) were all about 0.4 eV too shallow (34 to 71% of their depth). HSE06's gaps of GaN and AlN are 8% too narrow, and the other hybrids' 5 to 16% too wide. Oxides' gaps may be further off.", "relaxation_energies": "Missed. 20 were too large by 0.17 eV on average (53% of the measured mean), as an offset and not a factor, and the other hybrids' were larger still. In GaN about 0.07 eV of that comes from how the measured ones are defined. Changes within a host were good to 28%, and those over 0.1 eV had the right sign in 96% of pairs. Ten phonon energies were 37% too low, largely as they leave out the ions beyond the cell.", "light": "Missed. All 16 energies were too low, by 0.45 eV on average (17%; DD-r²SCAN's missed by 12% and HISS's by 11%) and by up to 1.3 in ZnO, though changes over 0.2 eV within a host all had the right sign. Ten widths in GaN were within 11% on average, but their order was unreliable.", "cross_sections": "Missed badly. 30 of 44 got a value. The 16 that release under three times their relaxation energy were off by a median factor of 10, and by up to 10⁵. The other 14 were off by a median factor of about 6,000, and by up to 10¹⁰ or more, nearly all too low, as were all 7 at attractive centres.", "barriers": "Missed. The cross-sections' own had a value for only 11, which missed by 0.02 eV on average, or as much as their size. Of the 16 classical barriers on the curves, 8 were under 0.1 eV, and the rest were 0.12 to 2.3 eV. So a high barrier or a small cross-section here doesn't show that the real capture is slow."}, "known_error": "A random sample, of 69 levels of 25 defects, was repeated in HSE06 in a cell about twice as large, at one k-point. In gaps over 2 eV the levels moved by 0.3% of the gap on average, the relaxation energies by 1.5% of their mean and the barriers by 5% of theirs. In narrower gaps those were 1.3%, 7% and 27%, the last mostly in a few cases. Cross-sections typically moved under twofold, but at worst by over 10⁵ (in Ge). By the later, fuller set of those repeats, about one in nine distances between the minima, and one in seven Huang–Rhys factors, moved by 10% or more. Searching 26 crossings in all coordinates changed their barriers by about 20% of their mean, and lowered 5 by over 0.1 eV. In a small cell, VASP's HSE06 repeated 172 sums of the two relaxation energies to 0.3% of their mean in the wider gaps, and to 0.5% in the narrower. In one more it ended in another electronic state, and was 55% higher. A barrier that rests on an extended curve is rough. Searching 61 defects again, with three times the random moves, found a lower state at 7 of their 183 stable charges (4%).", "definitions": "Q is the mass-weighted distance along the straight line from the higher charge's minimum (x = 0) to the lower's (x = 1). A charge's relaxation energy is its energy at the other's structure above its own minimum. Its phonon energy is from the cell's curvature along Q about that minimum, and its Huang–Rhys factor counts the phonons in its relaxation. A barrier on the curves is the least classical energy at which the two states meet, with the carrier at its band's edge. Tunnelling or a crossing off the line can make a real activation energy far lower, and a repulsive centre's field adds to it. Marcus's is (released − λ)²/4λ, for the mean relaxation energy λ, where the two are within twofold. A capture is inverted if it releases more than the final charge's relaxation energy. Light's energies are vertical ones, between the level and that band's edge. They're given where they lie in the gap and both charges keep the carrier on the defect, and don't show that it glows. A width is at half height, for a Gaussian. It takes one vibration along the line for all those in the cell, and so is narrower than they would give wherever soft and stiff ones both take part. A cross-section is for direct capture by many phonons alone, into one final structure, and is the coefficient over √(3kT/m), with the density-of-states mass. It leaves out capture through excited or hydrogen-like states, other vibrations, Auger capture and light, so a real one can be far larger. The carrier is taken to be in its band, though many oxides trap holes by themselves. A host's atom between the sites, with an empty site beside it, has sometimes just swung aside by about 1 Å, with its bonds whole. A small v is a vacancy.", "notes_with_values_in_HSE06_unless_they_name_another_method": ["Some of these results are doubtful; see the notes after them."], "band_gap_eV": {"HSE06": 3.21, "DD-r²SCAN": 3.69, "HISS": 4.06, "r²SCAN": 2.36}, "level_above_valence_band_eV": {"HSE06": 0.07, "DD-r²SCAN": 0.34, "HISS": 0.44, "r²SCAN": -0.12}, "distance_between_the_minima_u½Å": {"HSE06": 1.77, "DD-r²SCAN": 1.86, "HISS": 1.98, "r²SCAN": 0.51}, "longest_move_of_an_atom_Å": {"HSE06": 0.16, "DD-r²SCAN": 0.17, "HISS": 0.19, "r²SCAN": 0.05}, "part_of_each_relaxation_energy_from_ions_beyond_the_cell_eV": 0.14, "states": [{"charge": 1, "net_spin_μB": 3, "structure_in_HSE06": "One In lies on a 4-fold site of Ga, with 4 N at 2.09 to 2.13 Å. One Li lies on a 4-fold site of Ga, with 4 N at 1.95 to 2.16 Å. Those two atoms are 3.21 Å apart.", "relaxation_is_a_rough_one_from_an_extended_curve_in": "HSE06, DD-r²SCAN and HISS", "relaxation_energy_eV": {"HSE06": 0.48, "DD-r²SCAN": 0.6, "HISS": 0.76, "r²SCAN": 0.16}, "phonon_energy_meV": {"HSE06": 32, "DD-r²SCAN": 34, "HISS": 36, "r²SCAN": 25}, "Huang_Rhys_factor": {"HSE06": 12.0, "DD-r²SCAN": 15.0, "HISS": 19.0, "r²SCAN": 2.4}}, {"charge": 0, "net_spin_μB": 2, "structure_in_HSE06": "One In lies on a 4-fold site of Ga, with 4 N at 2.08 to 2.14 Å. One Li lies on a 4-fold site of Ga, with 4 N at 1.92 to 2.23 Å. Those two atoms are 3.03 Å apart.", "relaxation_energy_eV": {"HSE06": 0.59, "DD-r²SCAN": 0.7, "HISS": 0.87, "r²SCAN": 0.18}, "phonon_energy_meV": {"HSE06": 39, "DD-r²SCAN": 40, "HISS": 42, "r²SCAN": 34}, "Huang_Rhys_factor": {"HSE06": 13.0, "DD-r²SCAN": 16.0, "HISS": 19.0, "r²SCAN": 2.6}}], "electron_capture": {"reaction": "In_Ga–Li_Ga(+1) + e⁻ → In_Ga–Li_Ga(0)", "centre": "attractive", "energy_released_eV": {"HSE06": 3.15, "DD-r²SCAN": 3.35, "HISS": 3.62, "r²SCAN": 2.49}, "barrier_rests_on_an_extended_curve_in": "HSE06, DD-r²SCAN, HISS and r²SCAN", "barrier_on_the_curves_eV": {"HSE06": "over 2.5", "DD-r²SCAN": "over 2.5", "r²SCAN": "over 2.5"}, "Marcus's_barrier_eV": {"HSE06": "over 2.5", "DD-r²SCAN": "over 2.5", "HISS": 2.43, "r²SCAN": "over 2.5"}, "emitted_light_eV": {"HSE06": 2.55, "DD-r²SCAN": 2.65, "HISS": 2.76, "r²SCAN": 2.31}, "its_width_at_0_K_eV": {"DD-r²SCAN": 0.39, "HISS": 0.47, "r²SCAN": 0.28}, "doubts_on_the_cross_section": "In HSE06 the capture releases over three times its relaxation energy, where one vibration gives far too little, and other routes usually take over. The coupling along the line is very weak, as it is where symmetry forbids it, so other vibrations, or a band just past the edge, may carry the capture. The coupling was taken at a minimum beyond the stretch over which the curves follow one orbital, so it may be another orbital's. An attractive centre often captures much faster through its hydrogen-like states.", "direct_multiphonon_cross_section_at_300_K_cm²": {"HSE06": "under 1e-24", "DD-r²SCAN": "under 1e-24", "HISS": "under 1e-24", "r²SCAN": "under 1e-24"}, "in_HSE06": {"coupling_eV_per_u½Å": 0.001, "coupling_taken_at": "In_Ga–Li_Ga(+1)", "Sommerfeld_factor_at_300_K": 7.4}}, "hole_capture": {"reaction": "In_Ga–Li_Ga(0) + h⁺ → In_Ga–Li_Ga(+1)", "centre": "neutral", "energy_released_eV": {"HSE06": 0.07, "DD-r²SCAN": 0.34, "HISS": 0.44, "r²SCAN": -0.12}, "barrier_rests_on_an_extended_curve_in": "HSE06, DD-r²SCAN and HISS", "barrier_on_the_curves_eV": {"DD-r²SCAN": 0.03, "HISS": 0.04}, "Marcus's_barrier_eV": {"HSE06": 0.1, "DD-r²SCAN": 0.04, "HISS": 0.04, "r²SCAN": 0.13}, "absorbed_light_that_frees_the_carrier_eV": {"HSE06": 0.66, "DD-r²SCAN": 1.04, "HISS": 1.3, "r²SCAN": 0.06}, "doubts_on_the_cross_section": "The coupling was taken at a minimum beyond the stretch over which the curves follow one orbital, so it may be another orbital's.", "direct_multiphonon_cross_section_at_300_K_cm²": {"HSE06": 7.6e-16, "DD-r²SCAN": 1.4e-14, "HISS": 1e-14, "r²SCAN": 2.1e-17}, "its_range_among_the_hybrids_in_decades": 1.3, "in_HSE06": {"coupling_eV_per_u½Å": 0.062, "coupling_taken_at": "In_Ga–Li_Ga(+1)", "Sommerfeld_factor_at_300_K": 1.0, "coefficient_at_300_K_cm³_per_s": 7.6e-09, "cross_section_cm²": {"150 K": 2.2e-16, "450 K": 1.4e-15}, "its_activation_energy_near_300_K_eV": 0.04}}, "agreement_between_methods": {"the_level_lies": {"in the gap's lower half": "HSE06, DD-r²SCAN and HISS", "outside the gap": "r²SCAN"}, "the_lower_barrier_on_the_curves_is": {"the hole's": "HSE06, DD-r²SCAN, HISS and r²SCAN"}, "the_electron's_capture_is": {"inverted": "HSE06, DD-r²SCAN, HISS and r²SCAN"}, "the_hole's_capture_is": {"not inverted": "HSE06, DD-r²SCAN, HISS and r²SCAN"}, "range_of_λ_among_the_hybrids_as_percent_of_its_mean": 41}, "atoms_in_HSE06": {"orbital_that_takes_the_carrier": "By Löwdin's projections at x = 0.5 and one k-point, which can make like atoms differ, it has 46% on N7 (mostly p), 9% on N1 (mostly p) and 5% on N8 (mostly p), and 10% on the half of the atoms that is furthest from the defect.", "bonds_and_near_distances_that_change_most_Å_from_+1_to_0": ["N7–Li1 2.160 → 1.928", "N4–Li1 2.122 → 2.229", "N5–Li1 2.122 → 2.227", "Ga1–N7 1.975 → 1.903", "N7–Ga2 1.963 → 1.908", "N7–Ga3 1.963 → 1.908"], "columns": "atom | place at x = 0, in Å from the defect's middle | move to x = 1, in Å | moments at x = 0 and 1, in μB | Bader charges likewise", "nearest_atoms": ["In1 | 0.79 0.45 1.32 | -0.01 -0.01 -0.02 | 0.01 0.01 | 1.59 1.58", "Li1 | -0.79 -0.45 -1.32 | 0.11 0.06 0.10 | 0.07 0.04 | 0.88 0.88", "N1 | -0.92 -0.53 0.62 | -0.03 -0.01 0.05 | 0.15 0.09 | -1.65 -1.68", "N2 | 0.82 2.46 0.69 | 0.00 0.00 -0.01 | 0.00 0.00 | -1.67 -1.67", "N3 | 2.55 -0.52 0.70 | 0.00 0.00 -0.01 | 0.00 0.00 | -1.67 -1.67", "N4 | -0.77 -2.49 -1.92 | 0.00 -0.01 -0.01 | 0.67 0.69 | -1.33 -1.31", "N5 | -2.54 0.58 -1.92 | -0.01 0.00 -0.01 | 0.67 0.68 | -1.33 -1.31", "N6 | 0.82 0.47 3.45 | 0.00 0.00 -0.01 | 0.01 0.01 | -1.66 -1.67", "N7 | 1.02 0.58 -1.90 | -0.12 -0.07 0.04 | 0.67 0.03 | -1.33 -1.75", "Ga1 | 0.85 0.49 -3.87 | 0.01 0.00 0.10 | 0.03 0.00 | 1.69 1.68", "Ga2 | 0.83 2.42 -1.22 | 0.01 -0.09 -0.04 | 0.02 0.00 | 1.69 1.69", "Ga3 | 2.51 -0.49 -1.22 | -0.07 0.06 -0.04 | 0.02 0.00 | 1.69 1.69", "N8 | 4.04 0.48 -1.87 | 0.01 0.00 0.00 | 0.05 0.00 | -1.67 -1.69"]}, "curves_in_HSE06": {"columns": "x | Q in u½Å | the cell's energy in eV above its own minimum, of In_Ga–Li_Ga(+1) | of In_Ga–Li_Ga(0). Brackets mark a point that the curve leaves out, as one charge's electrons are changing their state there or before it, and a dash one that wasn't obtained.", "points": ["-2.54 | -4.49 | 2.580 | –", "-1.85 | -3.28 | 1.393 | –", "-1.21 | -2.15 | 0.602 | –", "-0.63 | -1.12 | 0.161 | (0.762)", "0.00 | 0.00 | 0.000 | (0.450)", "0.25 | 0.44 | 0.023 | 0.282", "0.50 | 0.89 | 0.081 | 0.132", "0.75 | 1.33 | (0.145) | 0.034", "1.00 | 1.77 | (0.186) | 0.000", "1.51 | 2.68 | (0.378) | 0.155", "1.99 | 3.53 | (0.844) | 0.618", "2.47 | 4.37 | (1.639) | 1.419", "2.95 | 5.22 | (2.832) | 2.620"]}, "host_crystal": {"primitive_cell_Å": ["3.1839 0.0000 0.0000", "-1.5920 2.7574 0.0000", "0.0000 0.0000 5.1846"], "supercell_matrix": [[3, -1, 1], [-2, -3, 2], [1, -2, -2]], "nearest_image_Å": 12.6, "means_over_directions_in_r²SCAN": {"optical_permittivity": 5.43, "static_permittivity": 9.95, "mean_longitudinal_optical_phonon_meV": 91}, "masses_of_one_band_and_valley_in_HSE06": {"electron": {"density_of_states": 0.2, "harmonic_mean": 0.2}, "hole": {"density_of_states": 1.4, "harmonic_mean": 0.51}}}, "notes_on_the_results": {"notes_with_values_in_HSE06_unless_they_name_another_method": ["The search for starts, in HSE06 or r²SCAN, met a state well under its own lowest In_Ga–Li_Ga(+1), at this charge or another, in which the host had rearranged further or another defect had formed. That state wasn't taken as a start.", "In the search for starts In_Ga–Li_Ga(+1) had another spin within 0.1 eV, so its spin is undecided.", "In HSE06 the carrier changes its orbital on the defect between the minima. The curves keep to one orbital, so barriers beyond that change are less sure.", "In r²SCAN the level lies outside the gap, so one of the two charges would give up its carrier to a band.", "In r²SCAN the carrier's orbital reaches across much of the cell, so its values may depend on the cell's size."]}, "run_times": ["HSE06 relaxation and search for lower electronic states in our DFT code, 3 runs (156 atoms): 25 to 28 s each on one H100.", "HSE06 in our DFT code: both charges' relaxations, the points of both curves, and the searches for lower electronic states (156 atoms): 209 s on one H100.", "HSE06 relaxation of the perfect supercell, and band edges in the primitive cell, in our DFT code (156 atoms): 19 s on one H200.", "HSE06 electron–phonon couplings with the band edges in our DFT code (156 atoms): 92 s on one H100.", "DD-r²SCAN in our DFT code: both charges' relaxations, the points of both curves, and the searches for lower electronic states (156 atoms): 266 s on one H100.", "DD-r²SCAN relaxation of the perfect supercell, and band edges in the primitive cell, in our DFT code (156 atoms): 17 s on one H200.", "HISS in our DFT code: both charges' relaxations, the points of both curves, and the searches for lower electronic states (156 atoms): 290 s on one H100.", "HISS relaxation of the perfect supercell, and band edges in the primitive cell, in our DFT code (156 atoms): 28 s on one H200.", "r²SCAN in our DFT code: both charges' relaxations, the points of both curves, and the searches for lower electronic states (156 atoms): 1,303 s on 32 vCPUs (AMD EPYC 9755).", "r²SCAN relaxation of the perfect supercell, and band edges in the primitive cell, in our DFT code (156 atoms): 12 s on one H200."]}